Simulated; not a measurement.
{"formula": "LuAg3Cl6", "space_group": "R-3", "property": "electric field gradients and quadrupole couplings", "method": {"name": "r²SCAN+rVV10", "program": "dft", "known_error": "In our tests on 74 crystals, 83 quadrupole couplings of various elements lay typically 10% from the measured ones, and within 25% four times in five, though small ones can be far off."}, "notes": ["The gradients are for atoms at rest. Vzz is the tensor's principal value of largest size. A coupling is the size of eQVzz/h, for the isotope's tabulated quadrupole moment Q (Stone, IAEA, INDC(NDS)-0833, 2021). A site's number counts its element's sites in the structure's order.", "Spin–orbit coupling is left out, which can move the gradients at and beside Lu. In our tests it moved some heavy elements' by next to nothing, and Bi's in Bi₂Se₃ by over half.", "The remaining notes are on the crystal's structure and ground state.", "r²SCAN+rVV10 puts Cu's and Ag's filled d levels too high, so such a compound's gap is typically 1 to 2 eV too narrow, and can close."], "caution": "Some of these results are doubtful; see the notes after them.", "values": {"sites": {"Ag1": {"Vzz_1e21_V_per_m2": -0.064, "asymmetry": 0.0}, "Ag2": {"Vzz_1e21_V_per_m2": 4.08, "asymmetry": 0.0}, "Lu": {"Vzz_1e21_V_per_m2": -0.27, "asymmetry": 0.0, "isotope": "175Lu", "quadrupole_coupling_size_MHz": 22.8, "highest_NQR_line_MHz": 4.89}, "Cl": {"Vzz_1e21_V_per_m2": 4.46, "asymmetry": 0.96, "Vzz_axis": "towards a neighbouring Lu", "isotope": "35Cl", "quadrupole_coupling_size_MHz": 8.82, "highest_NQR_line_MHz": 5.04}}}, "structure": {"cell": {"a": 6.798, "c": 18.02}, "sites": [["Ag", "3a", 0, 0, 0], ["Ag", "6c", 0, 0, 0.3014], ["Lu", "3b", 0, 0, 0.5], ["Cl", "18f", 0.019, 0.3181, 0.5831]], "relaxed_in": "r²SCAN+rVV10", "starting_structure": "a calculated one from the Alexandria database"}, "ground_state": {"method": "r²SCAN+rVV10", "program": "dft", "energy_above_hull_meV_per_atom": 18, "magnetic_order": "none"}, "notes_on_the_results": {"notes": ["By Löwdin's projections, Cl's p orbital along the axis of Vzz holds 1.79 electrons, and the two across it 1.87 each on average. These counts move charge from anions to cations, so they compare only between sites with like neighbours, and to about 0.03 electron. In our tests an imbalance of under 0.2 electron followed the gradient poorly.", "Where the asymmetry is near 1, Vzz's sign and axis say little."]}, "run_times": {"this_property": ["r²SCAN+rVV10 single point with electric field gradients (10 atoms, 196 k-points): 42 s on 4 vCPUs (Intel Xeon).", "r²SCAN+rVV10 single point (10 atoms, 196 k-points): 39 s on 4 vCPUs (Intel Xeon).", "Together these used 5.4 vCPU-minutes."]}}